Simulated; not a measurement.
{"series": "Loss of acac from Zn(acac)Z as a radical, in the gas", "what_changes": "the ligand Z, which stays", "about": "These values are gathered from the members' own records, and the series may have further members that aren't given here. A pair of members is compared in the methods that have both. The methods disagree on it if two put it in opposite orders, each by more than any stated margin, and it's otherwise too close to tell if one is within that margin. Signs are counted likewise. A percentage is null where the mean size is within the margin. Agreement between methods doesn't show that they're right.", "quantities": [{"quantity": "the reaction's enthalpy at 298 K, in kJ/mol", "methods_and_checks": ["Single points, in Gaussian bases, on PBE0-D3(BJ) structures, with shared vibrational and spin–orbit terms. CCSD(T) is in a triple-zeta basis, with MP2's correction to quadruple zeta. A member may never have been made. The check that follows covers only the members that are marked as within it. On 36 measured main-group bond enthalpies (nearly all to H, halogens or alkyls, and none of them to Ga or In), ωB97M-V is off by a mean of 10 kJ/mol (3.1%), and passes the marks that were set beforehand."], "members": [{"member": "ZnMe(acac) (Z = Me)", "ωB97M-V": 407.5, "PBE0-D3(BJ)": 396.5, "r²SCAN-D4": 400.1, "ωB97M(2)": 416.0, "CCSD(T)": 423.6}, {"member": "ZnCl(acac) (Z = Cl)", "ωB97M-V": 401.9, "PBE0-D3(BJ)": 391.9, "r²SCAN-D4": 395.6, "ωB97M(2)": 410.0, "CCSD(T)": 420.8}, {"member": "Zn(acac)2 (Z = acac, acetylacetonato)", "ωB97M-V": 414.9, "PBE0-D3(BJ)": 405.3, "r²SCAN-D4": 407.1, "ωB97M(2)": 420.2, "CCSD(T)": 432.6}], "agreement": {"margin": 4.0, "all methods": {"on_each_member's_sign": {"agree": 3, "disagree": 0}, "on_each_pair's_order": {"agree": 2, "disagree": 0, "too_close_to_tell": 1}}, "PBE0-D3(BJ) against ωB97M-V": {"on_each_member's_sign": {"agree": 3, "disagree": 0}, "on_each_pair's_order": {"agree": 3, "disagree": 0}, "mean_difference": -10.2, "mean_absolute_difference_as_percent_of_the_mean_size": 2.5, "mean_absolute_difference_in_changes_between_members_as_percent_of_their_mean_size": 10.8}, "r²SCAN-D4 against ωB97M-V": {"on_each_member's_sign": {"agree": 3, "disagree": 0}, "on_each_pair's_order": {"agree": 3, "disagree": 0}, "mean_difference": -7.17, "mean_absolute_difference_as_percent_of_the_mean_size": 1.8, "mean_absolute_difference_in_changes_between_members_as_percent_of_their_mean_size": 11.5}, "ωB97M(2) against ωB97M-V": {"on_each_member's_sign": {"agree": 3, "disagree": 0}, "on_each_pair's_order": {"agree": 3, "disagree": 0}, "mean_difference": 7.3, "mean_absolute_difference_as_percent_of_the_mean_size": 1.8, "mean_absolute_difference_in_changes_between_members_as_percent_of_their_mean_size": 24.6}, "CCSD(T) against ωB97M-V": {"on_each_member's_sign": {"agree": 3, "disagree": 0}, "on_each_pair's_order": {"agree": 2, "disagree": 0, "too_close_to_tell": 1}, "mean_difference": 17.6, "mean_absolute_difference_as_percent_of_the_mean_size": 4.3, "mean_absolute_difference_in_changes_between_members_as_percent_of_their_mean_size": 21.5}}}]}